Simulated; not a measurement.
{"series": "Core levels after adsorption of the methylaluminium chlorides on bare Ge(100), with buckled dimers (p(2×2))", "what_changes": "the number of Cl", "about": "These values are gathered from the members' own records, and the series may have further members that aren't given here. A pair of members is compared in the methods that have both. The methods disagree on it if two put it in opposite orders, each by more than any stated margin, and it's otherwise too close to tell if one is within that margin. Signs are counted likewise. A percentage is null where the mean size is within the margin. Agreement between methods doesn't show that they're right.", "quantities": [{"quantity": "Al 2p3/2 binding energy from the clean face's vacuum level, in eV", "methods_and_checks": ["Plane-wave PAW DFT in VASP 6.6.1, as the difference of total energies with and without a core hole, corrected on a surface for the hole's periodic images. Each functional takes the same structure, which r²SCAN+rVV10 in our DFT code relaxed, mostly from a learned potential's proposal. Each element's binding energies are tied to one measured line, so the functionals' agreement on their size shows little, and it's their changes between members that test them. The runs have a frozen core, and on our test molecules r²SCAN's 2p shifts of Al, Si, P and S were on average 6 to 7% larger than all-electron PySCF's, by up to 0.6 eV, and some metals' were off by as large a share or more. A small shift whose initial- and final-state parts nearly cancel can be off by a larger one. A member with unlike atoms of an element gives the sort that its note names. Unless the quantity names an element, that atom can be of another element from one member to the next, as the one that binds comes first. Outside metals each face has its own zero, its vacuum level, so a change of binding energy between faces includes that of their potentials, and spectra wouldn't show it as it stands. Members can differ in their site and coverage, and their own records have the known errors."], "members": [{"member": "AlMe3", "note": "2p3/2 of Al in AlMe3, bonded to 3 C, and to 2 Ge of the surface; its sort is unchecked against measurements", "r²SCAN": 78.4, "HSE06": 78.36, "PBEsol": 78.23}, {"member": "AlMe2Cl", "note": "2p3/2 of Al in AlMe2Cl, bonded to 2 C and Cl, and to Ge of the surface; its sort is unchecked against measurements", "r²SCAN": 77.68, "HSE06": 77.6, "PBEsol": 77.58}, {"member": "AlCl3", "note": "2p3/2 of Al in AlCl3, bonded to 3 Cl, and to Ge of the surface; its sort is unchecked against measurements", "r²SCAN": 79.1, "HSE06": 79.04, "PBEsol": 78.87}], "agreement": {"margin": 0.1, "all methods": {"on_each_member's_sign": {"agree": 3, "disagree": 0}, "on_each_pair's_order": {"agree": 3, "disagree": 0}}, "HSE06 against r²SCAN": {"on_each_member's_sign": {"agree": 3, "disagree": 0}, "on_each_pair's_order": {"agree": 3, "disagree": 0}, "mean_difference": -0.06, "mean_absolute_difference_as_percent_of_the_mean_size": 0.1, "mean_absolute_difference_in_changes_between_members_as_percent_of_their_mean_size": 2.8}, "PBEsol against r²SCAN": {"on_each_member's_sign": {"agree": 3, "disagree": 0}, "on_each_pair's_order": {"agree": 3, "disagree": 0}, "mean_difference": -0.167, "mean_absolute_difference_as_percent_of_the_mean_size": 0.2, "mean_absolute_difference_in_changes_between_members_as_percent_of_their_mean_size": 9.2}}}, {"quantity": "shift of the named atom's line from the free molecule's, in eV", "methods_and_checks": ["Plane-wave PAW DFT in VASP 6.6.1, as the difference of total energies with and without a core hole, corrected on a surface for the hole's periodic images. Each functional takes the same structure, which r²SCAN+rVV10 in our DFT code relaxed, mostly from a learned potential's proposal. Each element's binding energies are tied to one measured line, so the functionals' agreement on their size shows little, and it's their changes between members that test them. The runs have a frozen core, and on our test molecules r²SCAN's 2p shifts of Al, Si, P and S were on average 6 to 7% larger than all-electron PySCF's, by up to 0.6 eV, and some metals' were off by as large a share or more. A small shift whose initial- and final-state parts nearly cancel can be off by a larger one. A member with unlike atoms of an element gives the sort that its note names. Unless the quantity names an element, that atom can be of another element from one member to the next, as the one that binds comes first. Outside metals each face has its own zero, its vacuum level, so a change of binding energy between faces includes that of their potentials, and spectra wouldn't show it as it stands. Members can differ in their site and coverage, and their own records have the known errors."], "members": [{"member": "AlMe3", "note": "2p3/2 of Al in AlMe3, bonded to 3 C, and to 2 Ge of the surface; counted from free AlMe3's Al bonded to 3 C; its sort is unchecked against measurements", "r²SCAN": -0.94, "HSE06": -0.94, "PBEsol": -1.08}, {"member": "AlMe2Cl", "note": "2p3/2 of Al in AlMe2Cl, bonded to 2 C and Cl, and to Ge of the surface; counted from free AlMe2Cl's Al bonded to 2 C and Cl; its sort is unchecked against measurements", "r²SCAN": -2.77, "HSE06": -2.83, "PBEsol": -2.78}, {"member": "AlCl3", "note": "2p3/2 of Al in AlCl3, bonded to 3 Cl, and to Ge of the surface; counted from free AlCl3's Al bonded to 3 Cl; its sort is unchecked against measurements", "r²SCAN": -3.53, "HSE06": -3.6, "PBEsol": -3.54}], "agreement": {"margin": 0.1, "all methods": {"on_each_member's_sign": {"agree": 3, "disagree": 0}, "on_each_pair's_order": {"agree": 3, "disagree": 0}}, "HSE06 against r²SCAN": {"on_each_member's_sign": {"agree": 3, "disagree": 0}, "on_each_pair's_order": {"agree": 3, "disagree": 0}, "mean_difference": -0.0433, "mean_absolute_difference_as_percent_of_the_mean_size": 1.8, "mean_absolute_difference_in_changes_between_members_as_percent_of_their_mean_size": 2.7}, "PBEsol against r²SCAN": {"on_each_member's_sign": {"agree": 3, "disagree": 0}, "on_each_pair's_order": {"agree": 3, "disagree": 0}, "mean_difference": -0.0533, "mean_absolute_difference_as_percent_of_the_mean_size": 2.2, "mean_absolute_difference_in_changes_between_members_as_percent_of_their_mean_size": 5.0}}}, {"quantity": "C 1s binding energy from the clean face's vacuum level, in eV", "methods_and_checks": ["Plane-wave PAW DFT in VASP 6.6.1, as the difference of total energies with and without a core hole, corrected on a surface for the hole's periodic images. Each functional takes the same structure, which r²SCAN+rVV10 in our DFT code relaxed, mostly from a learned potential's proposal. Each element's binding energies are tied to one measured line, so the functionals' agreement on their size shows little, and it's their changes between members that test them. The runs have a frozen core, and on our test molecules r²SCAN's 2p shifts of Al, Si, P and S were on average 6 to 7% larger than all-electron PySCF's, by up to 0.6 eV, and some metals' were off by as large a share or more. A small shift whose initial- and final-state parts nearly cancel can be off by a larger one. A member with unlike atoms of an element gives the sort that its note names. Unless the quantity names an element, that atom can be of another element from one member to the next, as the one that binds comes first. Outside metals each face has its own zero, its vacuum level, so a change of binding energy between faces includes that of their potentials, and spectra wouldn't show it as it stands. Members can differ in their site and coverage, and their own records have the known errors."], "members": [{"member": "AlMe3", "note": "1s of C in AlMe3, bonded to 3 H and Al, and to Ge of the surface; its sort is unchecked against measurements", "r²SCAN": 289.32, "HSE06": 289.31, "PBEsol": 289.28}, {"member": "AlMe2Cl", "note": "1s of C in AlMe2Cl, bonded to 3 H and Al; its sort is unchecked against measurements", "r²SCAN": 288.06, "HSE06": 288.05, "PBEsol": 288.14}], "agreement": {"margin": 0.1, "all methods": {"on_each_member's_sign": {"agree": 2, "disagree": 0}, "on_each_pair's_order": {"agree": 1, "disagree": 0}}, "HSE06 against r²SCAN": {"on_each_member's_sign": {"agree": 2, "disagree": 0}, "on_each_pair's_order": {"agree": 1, "disagree": 0}, "mean_difference": -0.01, "mean_absolute_difference_as_percent_of_the_mean_size": 0.0, "mean_absolute_difference_in_changes_between_members_as_percent_of_their_mean_size": 0.0}, "PBEsol against r²SCAN": {"on_each_member's_sign": {"agree": 2, "disagree": 0}, "on_each_pair's_order": {"agree": 1, "disagree": 0}, "mean_difference": 0.02, "mean_absolute_difference_as_percent_of_the_mean_size": 0.0, "mean_absolute_difference_in_changes_between_members_as_percent_of_their_mean_size": 9.5}}}, {"quantity": "shift from the substrate's own line, of a surface atom that the species has changed, in eV", "methods_and_checks": ["Plane-wave PAW DFT in VASP 6.6.1, as the difference of total energies with and without a core hole, corrected on a surface for the hole's periodic images. Each functional takes the same structure, which r²SCAN+rVV10 in our DFT code relaxed, mostly from a learned potential's proposal. Each element's binding energies are tied to one measured line, so the functionals' agreement on their size shows little, and it's their changes between members that test them. The runs have a frozen core, and on our test molecules r²SCAN's 2p shifts of Al, Si, P and S were on average 6 to 7% larger than all-electron PySCF's, by up to 0.6 eV, and some metals' were off by as large a share or more. A small shift whose initial- and final-state parts nearly cancel can be off by a larger one. A member with unlike atoms of an element gives the sort that its note names. Unless the quantity names an element, that atom can be of another element from one member to the next, as the one that binds comes first. Outside metals each face has its own zero, its vacuum level, so a change of binding energy between faces includes that of their potentials, and spectra wouldn't show it as it stands. Members can differ in their site and coverage, and their own records have the known errors."], "members": [{"member": "AlMe3", "note": "3d5/2 of surface Ge bonded to 3 Ge, and to C and Al of the species; its sort is unchecked against measurements", "r²SCAN": 0.47, "HSE06": 0.51, "PBEsol": 0.41}, {"member": "AlMe2Cl", "note": "3d5/2 of surface Ge bonded to 3 Ge, and to Cl of the species; its sort is unchecked against measurements", "r²SCAN": 0.36, "HSE06": 0.42, "PBEsol": 0.31}, {"member": "AlCl3", "note": "3d5/2 of surface Ge bonded to 3 Ge, and to Cl of the species; its sort is unchecked against measurements", "r²SCAN": 0.39, "HSE06": 0.46, "PBEsol": 0.34}], "agreement": {"margin": 0.1, "all methods": {"on_each_member's_sign": {"agree": 3, "disagree": 0}, "on_each_pair's_order": {"agree": 0, "disagree": 0, "too_close_to_tell": 3}}, "HSE06 against r²SCAN": {"on_each_member's_sign": {"agree": 3, "disagree": 0}, "on_each_pair's_order": {"agree": 0, "disagree": 0, "too_close_to_tell": 3}, "mean_difference": 0.0567, "mean_absolute_difference_as_percent_of_the_mean_size": 13.9, "mean_absolute_difference_in_changes_between_members_as_percent_of_their_mean_size": null}, "PBEsol against r²SCAN": {"on_each_member's_sign": {"agree": 3, "disagree": 0}, "on_each_pair's_order": {"agree": 0, "disagree": 0, "too_close_to_tell": 3}, "mean_difference": -0.0533, "mean_absolute_difference_as_percent_of_the_mean_size": 13.1, "mean_absolute_difference_in_changes_between_members_as_percent_of_their_mean_size": null}}}, {"quantity": "Cl 2p3/2 binding energy from the clean face's vacuum level, in eV", "methods_and_checks": ["Plane-wave PAW DFT in VASP 6.6.1, as the difference of total energies with and without a core hole, corrected on a surface for the hole's periodic images. Each functional takes the same structure, which r²SCAN+rVV10 in our DFT code relaxed, mostly from a learned potential's proposal. Each element's binding energies are tied to one measured line, so the functionals' agreement on their size shows little, and it's their changes between members that test them. The runs have a frozen core, and on our test molecules r²SCAN's 2p shifts of Al, Si, P and S were on average 6 to 7% larger than all-electron PySCF's, by up to 0.6 eV, and some metals' were off by as large a share or more. A small shift whose initial- and final-state parts nearly cancel can be off by a larger one. A member with unlike atoms of an element gives the sort that its note names. Unless the quantity names an element, that atom can be of another element from one member to the next, as the one that binds comes first. Outside metals each face has its own zero, its vacuum level, so a change of binding energy between faces includes that of their potentials, and spectra wouldn't show it as it stands. Members can differ in their site and coverage, and their own records have the known errors."], "members": [{"member": "AlMe2Cl", "note": "2p3/2 of Cl in AlMe2Cl, bonded to Al, and to Ge of the surface; its sort is unchecked against measurements", "r²SCAN": 203.83, "HSE06": 203.77, "PBEsol": 203.78}, {"member": "AlCl3", "note": "2p3/2 of Cl in AlCl3, bonded to Al, and to Ge of the surface; its sort is unchecked against measurements", "r²SCAN": 204.0, "HSE06": 203.95, "PBEsol": 203.94}], "agreement": {"margin": 0.1, "all methods": {"on_each_member's_sign": {"agree": 2, "disagree": 0}, "on_each_pair's_order": {"agree": 1, "disagree": 0}}, "HSE06 against r²SCAN": {"on_each_member's_sign": {"agree": 2, "disagree": 0}, "on_each_pair's_order": {"agree": 1, "disagree": 0}, "mean_difference": -0.055, "mean_absolute_difference_as_percent_of_the_mean_size": 0.0, "mean_absolute_difference_in_changes_between_members_as_percent_of_their_mean_size": 5.9}, "PBEsol against r²SCAN": {"on_each_member's_sign": {"agree": 2, "disagree": 0}, "on_each_pair's_order": {"agree": 1, "disagree": 0}, "mean_difference": -0.055, "mean_absolute_difference_as_percent_of_the_mean_size": 0.0, "mean_absolute_difference_in_changes_between_members_as_percent_of_their_mean_size": 5.9}}}]}